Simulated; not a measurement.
{"formula": "Li2RuF6", "space_group": "P4_2/mnm", "property": "Bader charges", "method": {"name": "r²SCAN, with Bader's analysis of the density", "program": "our DFT code", "known_error": "In our tests on over 100 crystals, our DFT code's and VASP's mean charges of an element differed by 0.01 e in the median, and by about 0.3 e at most, in perchlorates, where our DFT code's match a calculation with all the electrons."}, "notes": ["A Bader charge is not an oxidation state: in a salt it's usually smaller, and in an alloy it also counts how the atoms share the space.", "Our own script averages the atoms' charges, and gives any maximum of the density on a bond between two like atoms of a non-metal or metalloid to those atoms.", "The remaining notes are on the crystal's structure and ground state.", "r²SCAN can choose the wrong magnetic order, or give one to a crystal that really has none."], "caution": "The crystal's structure or ground state is in some doubt; see the notes after the results.", "structure": {"cell": {"a": 4.601, "c": 9.136}, "sites": [["Li", "4e", 0, 0, 0.3317], ["Ru", "2a", 0, 0, 0], ["F", "4f", 0.2907, 0.2907, 0], ["F", "8j", 0.3039, 0.3039, 0.3392]], "relaxed_in": "r²SCAN", "starting_structure": "a calculated one from the Materials Project"}, "values": {"mean_charges_e": {"Li": 0.92, "Ru": 2.22, "F": -0.68}, "mean_basin_volumes_Å3": {"Li": 2.9, "Ru": 10.5, "F": 13.4}}, "ground_state": {"method": "r²SCAN", "program": "our DFT code", "energy_above_hull_meV_per_atom": 0, "magnetic_order": "antiferromagnetic"}, "notes_on_the_results": {"notes": ["The remaining notes are on the crystal's structure and ground state.", "Without a U, the gap in r²SCAN of a compound with moments on an open d shell can be several times too narrow.", "The ground state leaves out spin–orbit coupling, which is strong on Ru, and can change or remove the moments, and with them the order and any gap."]}, "run_times": {"this_property": ["Our DFT code, r²SCAN single point with Bader charges (36 atoms, 96 k-points, spin-polarised): 22 s on 16 vCPUs (AMD EPYC)."]}}